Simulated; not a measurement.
{"formula": "VPdSi", "space_group": "Pnma", "property": "relaxed structure and formation energy", "method": {"name": "r²SCAN", "program": "dft", "known_error": "On magnetic metals in our tests, it missed measured formation enthalpies by 0.08 eV per atom and volumes by 2% on average. Its competing phases and elements may have used any of our builds. Put on one zero, their energies agreed within 0.13 meV per atom in nine of ten, but about one magnetic run in fifty ended in another state."}, "notes": ["A learned potential took the relaxation's first steps, and DFT finished it. No distortion of lower symmetry was looked for, except any that an order of spins or orbitals brings, so the crystal may be unstable against one.", "The hull is built from a list of measured and predicted phases of these elements, in the same method. Most of those were relaxed by a learned potential and then loosely by DFT, which in a few left the potential's cell as it was.", "In our tests the cohesive energies of 22 transition metals missed by 0.4 eV per atom on average, and a compound carries its elements' errors in proportion.", "The states at the Fermi level are averaged over about 0.1 eV.", "The formation energy is relative to bcc V, fcc Pd (ferromagnetic in r²SCAN, unlike the real metal; the moments lower that metal by about 10 meV per Pd atom) and diamond Si.", "Our list of phases has no other structure of this formula, so none was compared.", "r²SCAN can give a metal moments that are too large, or that the real one lacks, and can choose the wrong order.", "r²SCAN's large moments on V made several metals' volumes over 5% too large in our tests."], "values": {"formation_energy_eV_per_atom": -0.578, "energy_above_hull_meV_per_atom": 56, "cohesive_energy_eV_per_atom": 5.06, "band_gap_eV": 0.0, "states_at_fermi_level_per_eV_per_atom": 0.1, "unenhanced_sommerfeld_coefficient_mJ_per_K2_per_mol_of_atoms": 0.22, "density_g_per_cm3": 7.21, "volume_Å3_per_atom": 14.24, "magnetic_order": "antiferromagnetic", "kind_of_order_is_decided_in_this_method": true, "net_moment_μB_per_formula_unit": 0.0, "dimensions_of_bonding": 3, "is_polar": false, "nearest_neighbours_Å": {"Pd–Si": 2.36, "V–Si": 2.59}, "neighbours": {"V": "5 Si (1 at 2.59, 2 at 2.62 and 2 at 2.74 Å), 6 Pd (2 at 2.87 and 4 at 2.91 Å) and 4 V (2 at 3.21 and 2 at 3.26 Å)", "Pd": "4 Si (1 at 2.36, 2 at 2.42 and 1 at 2.46 Å), 2 Pd at 2.80 Å and 6 V (2 at 2.87 and 4 at 2.91 Å) [distorted cuboctahedron]", "Si": "4 Pd (1 at 2.36, 2 at 2.42 and 1 at 2.46 Å) and 5 V (1 at 2.59, 2 at 2.62 and 2 at 2.74 Å)"}, "shortest_distances_of_other_pairs_Å": {"Si–Si": 3.57}, "lowest_mixture_of_other_formulas": [{"formula": "Pd2Si", "space_group": "P-62m", "share_of_atoms": 0.5, "formation_energy_eV_per_atom": -0.683, "structure_is_from": "the Materials Project"}, {"formula": "V5Si3", "space_group": "I4/mcm", "share_of_atoms": 0.333, "formation_energy_eV_per_atom": -0.622, "structure_is_from": "the Materials Project"}, {"formula": "V3Si", "space_group": "Pm-3n", "share_of_atoms": 0.167, "formation_energy_eV_per_atom": -0.509, "structure_is_from": "the Materials Project"}], "energy_above_that_mixture_meV_per_atom": 56}, "structure": {"cell": {"a": 6.151, "b": 3.821, "c": 7.269}, "sites": [["V", "4c", 0.0294, 0.25, 0.1755], ["Pd", "4c", 0.1489, 0.25, 0.5629], ["Si", "4c", 0.2554, 0.25, 0.8752]], "relaxed_in": "r²SCAN", "before_relaxation": {"source": "a calculated one from the Alexandria database", "space_group": "Pnma", "cell": {"a": 6.269, "b": 3.667, "c": 7.37}, "sites": [["V", "4c", 0.0281, 0.25, 0.1568], ["Pd", "4c", 0.1494, 0.25, 0.5641], ["Si", "4c", 0.2607, 0.25, 0.8681]]}}, "notes_on_the_results": {"notes": ["It has no gap, as the valence and conduction bands overlap, by at least 0.28 eV."]}, "run_times": {"relaxation_and_ground_state": ["The learned potential PET-OMat, first guess at the structure, which DFT may not use (12 atoms): 10 s on 4 vCPUs (Intel Xeon).", "r²SCAN single point, 6 runs (12 atoms): from 11 s (280 k-points, light settings) to 35 s (240 k-points, spin-polarised, light settings) on 4 vCPUs (AMD EPYC), summing to 2.2 min.", "r²SCAN single point, 25 runs (spin-polarised): from 7 s (12 atoms, 280 k-points, light settings) to 43 s (24 atoms, 189 k-points, light settings) on 16 vCPUs (AMD EPYC), summing to 8.0 min.", "r²SCAN relaxation, 3 runs (12 atoms, spin-polarised, 6 steps): from 16 s (224 k-points) to 25 s (240 k-points) on 16 vCPUs (AMD EPYC), summing to 61 s.", "r²SCAN single point with band energies, 3 runs (12 atoms, 540 k-points, spin-polarised): from 20 s (bands at 8 k-points) to 56 s (bands at 691 k-points) on 16 vCPUs (AMD EPYC), summing to 1.9 min.", "Together these used 3.1 vCPU-hours."]}}